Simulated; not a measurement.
{"formula": "BaRh2Si", "space_group": "Pmmn", "property": "electric field gradients and quadrupole couplings", "method": {"name": "r²SCAN", "program": "dft", "known_error": "In our tests on 74 crystals, 83 quadrupole couplings of various elements lay typically 10% from the measured ones, and within 25% four times in five, though small ones can be far off."}, "notes": ["The gradients are for atoms at rest. Vzz is the tensor's principal value of largest size. A coupling is the size of eQVzz/h, for the isotope's tabulated quadrupole moment Q (Stone, IAEA, INDC(NDS)-0833, 2021)."], "caution": "Some of these results are doubtful; see the notes after them.", "values": {"sites": {"Ba": {"Vzz_1e21_V_per_m2": -13.9, "asymmetry": 0.92, "Vzz_axis": "along c", "isotope": "137Ba", "quadrupole_coupling_size_MHz": 79.4, "highest_NQR_line_MHz": 45.0}, "Rh": {"Vzz_1e21_V_per_m2": -6.93, "asymmetry": 0.65}, "Si": {"Vzz_1e21_V_per_m2": 1.5, "asymmetry": 0.76}}}, "structure": {"origin_choice": 2, "cell": {"a": 4.043, "b": 6.167, "c": 6.741}, "sites": [["Ba", "2a", 0.25, 0.25, 0.1258], ["Rh", "4e", 0.25, 0.0323, 0.637], ["Si", "2b", 0.25, 0.75, 0.3853]], "relaxed_in": "r²SCAN", "starting_structure": "a calculated one from the Alexandria database"}, "ground_state": {"method": "r²SCAN", "program": "dft", "energy_above_hull_meV_per_atom": 57, "magnetic_order": "none"}, "notes_on_the_results": {"notes": ["At Rh and Si, a coarser mesh of k-points may change the gradient by up to a quarter, or by 0.04 × 10²¹ V/m² where it is small.", "Where the asymmetry is near 1, Vzz's sign and axis say little."]}, "run_times": {"this_property": ["r²SCAN single point with electric field gradients, 2 runs (8 atoms): 12 s (1,120 k-points) and 16 s (2,340 k-points) on 16 vCPUs (AMD EPYC)."]}}